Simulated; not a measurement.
{"formula": "VRuAu", "space_group": "P4/nmm", "property": "orbital make-up of the electronic states", "method": {"name": "r²SCAN, with Löwdin's projections of the states", "program": "our DFT code", "known_error": "In our tests on 61 crystals, our DFT code and VASP agreed within 0.05 eV on a centre and 1 point on a share nine times in ten, but another choice of orbitals often changes a share by 10 to 60% of itself, and typically moves a centre by 0.1 eV, or by 0.3 for an early metal's d and 0.7 for a metal's p."}, "notes": ["Our DFT code projects the states on free atoms' orbitals, made orthogonal by Löwdin's method, and our own script averages over energy, so counts and shares are approximate.", "A shell's centre is the mean energy of the middle 80% of its filled states, over all its element's atoms, and its marks are the means around their 10% and 90% points. Its count includes its share of the bonds, so a formally empty shell has one too.", "Energies are from the Fermi level, and states are counted down to −12 eV, or −17 for V 3d. A shell may have gaps between its marks, so its centre is a mean and needn't be a level. Weight in a distant band can pull a mark far out, and the centre too.", "Densities of states are of both spins, and are converged to about 5%, except beside narrow peaks and in dips. Those at the Fermi level are averaged over about 0.1 eV, so beside a steep edge they take in its tail.", "The rest of the states lies in shells that aren't named, such as most elements' outer s, or in no orbital, as between the atoms. Most metals' empty p shells aren't projected on, so their neighbours' counts and shares take in part of that weight.", "These states are calculated without spin–orbit coupling, which would split Au 5d."], "values": {"filled_shells": {"V 3d": {"electrons_per_atom": 3.9, "centre_eV": -2.51, "lower_mark_eV": -4.5, "upper_mark_eV": -0.8}, "Ru 4d": {"electrons_per_atom": 7.3, "centre_eV": -2.89, "lower_mark_eV": -5.0, "upper_mark_eV": -1.0}, "Au 5d": {"electrons_per_atom": 9.7, "centre_eV": -4.31, "lower_mark_eV": -6.2, "upper_mark_eV": -2.1}}, "states_at_the_fermi_level_per_eV_per_atom": 0.49, "mean_states_per_eV_per_atom_in_ranges_from_the_fermi_level": {"−1.5 to 0 eV": 0.74, "−0.3 to 0 eV": 0.46, "0 to 0.3 eV": 0.63, "0 to 1.5 eV": 0.82}, "shares_at_the_fermi_level_percent": {"Ru 4d": 38, "V 3d": 32, "Au 5d": 8, "the rest": 22}, "states_at_the_fermi_level_per_eV_per_atom_of_its_element": {"V 3d": 0.48, "Ru 4d": 0.55, "Au 5d": 0.11}}, "structure": {"origin_choice": 2, "cell": {"a": 2.955, "c": 10.193}, "sites": [["V", "2c", 0.25, 0.25, 0.0757], ["Ru", "2c", 0.25, 0.25, 0.7954], ["Au", "2c", 0.25, 0.25, 0.4018]], "relaxed_in": "r²SCAN", "starting_structure": "a calculated one from the Alexandria database"}, "ground_state": {"method": "r²SCAN", "program": "our DFT code", "energy_above_hull_meV_per_atom": 76, "magnetic_order": "none"}, "notes_on_the_results": {"notes": ["Within 1.5 eV of the Fermi level the density of states, per eV and atom and averaged over about 0.1 eV, is highest (1.56) at +1.45 eV. Within 1.5 eV of the Fermi level it is lowest (0.41) at +1.00 eV."]}, "run_times": {"this_property": ["Our DFT code, r²SCAN single point with density of states (6 atoms, 576 k-points, 3,388-point k-mesh for the density of states): 38 s on 4 vCPUs (AMD EPYC)."]}}